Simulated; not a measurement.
{"formula": "CoNi8Sn2S2", "space_group": "I-4m2", "property": "magnetic moments under pressure", "method": {"name": "r²SCAN, from cells of slightly less and more volume with the shape and atoms relaxed, at 0 K", "program": "dft", "known_error": "In our tests of r²SCAN on three strongly magnetic metals, the net moment's fall with pressure was within 12% of the measured one in two of them, but three times too small in YFe₂, and in 29 crystals whose d ln m/d ln V was 1 or more, another meta-GGA found no magnetic order in half, and typically differed by a factor of two in the rest."}, "notes": ["The values leave out spin–orbit coupling.", "The remaining notes are on the crystal's structure and ground state.", "r²SCAN can give a metal moments that are too large, or that the real one lacks, and can choose the wrong order."], "caution": "The crystal's structure or ground state is in some doubt; see the notes after the results.", "structure": {"cell": {"a": 3.679, "c": 25.001}, "sites": [["Co", "2a", 0, 0, 0], ["Ni", "4e", 0, 0, 0.1022], ["Ni", "4e", 0, 0, 0.25], ["Ni", "4e", 0, 0, 0.3999], ["Ni", "4f", 0, 0.5, 0.1779], ["Sn", "4f", 0, 0.5, 0.6754], ["S", "4f", 0, 0.5, 0.0513]], "relaxed_in": "r²SCAN", "starting_structure": "a calculated one, made by putting other elements into a structure from the Materials Project or the Crystallography Open Database and relaxing it with the learned potential PET-OMat"}, "values": {"log_moment_slope_with_log_volume": 2.46, "hydrostatic_bulk_modulus_GPa": 141}, "ground_state": {"method": "r²SCAN", "program": "dft", "energy_above_hull_meV_per_atom": 39, "magnetic_order": "antiferromagnetic", "kind_of_order_is_decided_in_this_method": false}, "notes_on_the_results": {"notes": ["With 2% less and more volume (steps of 0.02 in ln V), and the shape and atoms relaxed, in the same magnetic order, the pressure changes by +2.97 and −2.68 GPa, which is a bulk modulus of 141 GPa. Each 1% of volume changes a by 0.31% and c by 0.37%.", "The integral of the spin density's size, which is 0.18 μB per atom, changes by −5.12% when squeezed and by +4.73% when stretched, so d ln m/d ln V is 2.46.", "The remaining notes are on the crystal's structure and ground state.", "The magnetic order is undecided, since the lowest states are too close to rank with confidence.", "In its magnetic order, a distortion strains the crystal by up to 0.2% and shifts atoms by up to 0.03 Å, which is averaged out in the structure that is given."]}, "run_times": {"this_property": ["r²SCAN relaxation in a fixed cell, 9 runs (26 atoms, 315 k-points, spin-polarised): from 4.6 min (4 steps) to 12 min (6 steps) on 16 vCPUs (Intel Xeon), summing to 68 min."]}}